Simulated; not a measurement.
{"formula": "Sc4FeAg3", "space_group": "P4/mmm", "property": "optical response and colour of a metal", "method": {"name": "r²SCAN", "program": "dft", "known_error": "In our tests on 21 metals, its reflectance near 633 nm missed the measured one by 4 percentage points in the median, but by 19 to 28 in copper, TiN and AuAl₂, and in an earlier test by 38 in VN."}, "notes": ["The spectrum is that of independent particles, without local fields or spin–orbit coupling. The free electrons' damping isn't calculated, but taken as 0.1 eV. The transitions between bands are smeared by 0.1 eV, and their lifetimes, which would smooth peaks and dips, are left out.", "A reflectance is a flat surface's at normal incidence, and the colour is that of its mirror reflection in daylight. They and ε are means over polarisations. The film is free-standing and has that mean ε, and the sunlight is AM1.5G. The sphere is far smaller than the wavelength, and a value for a range is a mean over photon energy.", "r²SCAN puts the filled d bands of Ag too high, so any transitions from them begin too low, in a true metal by some tenths of an eV. These are the figures of the magnetic order that is given, and can change much with that order. The plasma energy and colour can be far off if the moments are false.", "The lowest plasmon is taken as the first energy at which ε₁ rises through zero with an ε₂ under 2, or under 5 if that zero is sharp. The strongest peak of energy loss can lie far higher. Over 8 eV ε₁ often grazes zero, so the plasmon can be many eV wide, and another zero could have counted. Its energy hasn't been tested against measurement.", "The remaining notes are on the crystal's structure and ground state.", "r²SCAN puts the magnetic metals Cr, Fe and Co too low in energy beside many of their compounds, so one that has been made can seem unstable, most of all where that element is among its competing phases.", "r²SCAN can give a metal moments that are too large, or that the real one lacks, and can choose the wrong order."], "structure": {"cell": {"a": 3.307, "c": 13.951}, "sites": [["Sc", "2g", 0, 0, 0.11], ["Sc", "2g", 0, 0, 0.3711], ["Fe", "1c", 0.5, 0.5, 0], ["Ag", "1d", 0.5, 0.5, 0.5], ["Ag", "2h", 0.5, 0.5, 0.2428]], "relaxed_in": "r²SCAN", "starting_structure": "a calculated one from the Alexandria database"}, "values": {"unscreened_plasma_energy_of_free_electrons_eV": 4.77, "least_unscreened_plasma_energy_over_polarisations_eV": 3.97, "polarisation_of_plasmon_and_onset": "across c", "lowest_plasmon_eV": 11.55, "interband_onset_eV": null, "reflectance_percent": {"450 nm": 40, "550 nm": 39, "633 nm": 48, "650 nm": 49}, "permittivity_at_633_nm": {"ε1": -2.6, "ε2": 8.9}, "interband_ε2": {"0.5 eV": 64, "0.75 eV": 24, "1 eV": 15, "1.25 eV": 13, "1.5 eV": 9.5, "2 eV": 8.4, "3 eV": 9.1, "5 eV": 5.4}, "plasmonic_quality_−ε1/ε2_at_633_nm": 0.29, "colour_CIELAB": {"L*": 70, "a*": 6, "b*": 1, "C*": 7}, "sunlight_absorbed_by_an_opaque_piece_percent": 42, "daylight_through_a_10_nm_film_percent": 45, "width_of_hyperbolic_range_eV": 0.0, "absorption_of_a_small_sphere_in_water_um2_per_um3": {"400 to 700 nm": 25, "700 to 1350 nm": 9.2}, "mean_interband_ε2_from_800_to_2500_nm": 21}, "ground_state": {"method": "r²SCAN", "program": "dft", "energy_above_hull_meV_per_atom": 50, "magnetic_order": "ferromagnetic"}, "notes_on_the_results": {"notes": ["The free electrons' plasma energy is 4.77 eV (5.1 across c and 4.0 along c). The plasmon is given for light polarised across c, where the crystal conducts best. That polarisation's ε₁ first rises through zero at 2.27 eV, but with an ε₂ of 8.7 that is too damped to count as a plasmon. The lowest zero that is sharp, or has little loss, is the plasmon at 11.55 eV.", "Up to 8 eV, the mean ε₂ of the transitions between bands has a local peak of 8.1 at 6.2 eV. For light polarised across c, the ε₂ of the transitions between bands is already over 1 at 0.3 eV, the lowest energy that is looked at, so no onset is given. A clear window, in which it stays under 1 just above the plasmon, is looked for only where the plasmon lies under 5 eV.", "Between 0.5 and 5 eV, a small sphere of it in water absorbs with its most prominent peak at 4.88 eV, where its cross-section for each volume is 59 μm² per μm³ and ε is 0.56 + 5.1i for the polarisation that absorbs most. The sphere's plasmon needs ε₁ near −3.5 and a small ε₂.", "From 6.15 eV to 6.58 eV, ε₁ is negative for one polarisation and positive for another, and that is the widest of several such stretches. But to count as hyperbolic it has to be larger in size than ε₂ in both, and no such range is 0.05 eV wide. Within that stretch it comes nearest at 6.23 eV, where ε is −0.58 + 8.5i across c and 0.46 + 7.4i along c."]}, "run_times": {"this_property": ["r²SCAN single point with independent-particle optics (8 atoms, 576 k-points, 288-point k-mesh for the optics, 132 bands, k·p interpolation between the k-points, spin-polarised): 2.7 min on 4 vCPUs (Intel Xeon)."]}}